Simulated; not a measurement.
{"material": "Pt(001) on SnO₂-ended BaSnO₃(001) (cubic perovskite structure)", "family": "metal films on oxides and halides", "design": {"metal": "Pt(001)", "substrate": "BaSnO3(001):SnO2"}, "interface": "Pt(001) on SnO₂-ended BaSnO₃(001) (cubic perovskite structure)", "metal_structure": "fcc", "model": "A clean film on a clean face, at 0 K. It is strained to a common cell with at least six of its atoms to a layer, and never to a smaller one or a multiple of that, even where the two lattices match, so it usually meets the face at many different sites. The work of adhesion is the work to part them, or twice the metal's surface energy if that is less. The contact angle follows from it by the Young–Dupré equation.", "method": "r²SCAN+rVV10 with PAW at 450 eV, in the DFT code. The learned potential PET-MAD searched for the face's reconstruction and the film's placing, and DFT relaxed the lowest that it found, with the ceramic's lower half held and the film's outer layers rigid. There is no dipole correction. Each material's crystal and surface energy, and an insulator's band edges, were calculated once beforehand, and aren't among this design's timed runs.", "check_against_measurements": {"summary": "The work of adhesion was compared with published wetting, mostly read at second hand (Harding 1970, Ogino 1973, Li 1992, Gladkikh 2015, and others). Nearly all is of liquid drops, whose works were divided by 0.78, the median ratio of the liquids' measured tensions to the calculated surface energies. On 46 pairs, changes were 0.73 J/m² off, against 0.84 for predicting none, but changes of substrate alone were no better than predicting none, and Fe, Co and Ni on silica came out about 1 J/m² too low. So the least change is supported only for a change of metal. A single contact angle, fitted to all pairs, does better, at 0.60. Pairs that reacted in the laboratory were left out, though some are allowed here, such as Ti on MgO. The angle was not scored, and the height and the barrier are unchecked. Three pairs that were found later, on Y₂O₃ and BaTiO₃, were missed by 0.4 to 0.6 J/m², and leave those figures nearly as they are. Only 16 of the listed crystals were compared, so the rest are unchecked, as are films of Sb, Bi and compounds.", "properties": {"work of adhesion": {"bar": "missed, with an error in a change of 0.73 J/m² where at most 0.45 was allowed, and 73% of signs right where 80% were needed", "least_change_taken_as_resolved": "0.8 J/m²"}}, "failed": {"a work of adhesion's change between two substrates": "an error in a change of 0.68 J/m², against a bar of 0.45 and 0.60 for predicting no change"}}, "warnings": ["A barrier below about 1 eV may be no barrier at all, since r²SCAN's Fermi level stops near its own conduction edge, which lies up to 0.8 eV below HSE06's."], "work_of_adhesion_J_per_m2": 1.97, "work_to_part_J_per_m2": 1.97, "work_to_part_before_sides_relax_J_per_m2": 2.7, "work_to_part_by_PET_MAD_J_per_m2": 1.33, "given_back_as_sides_relax_J_per_m2": {"film": 0.1, "ceramic": 0.63}, "contact_angle_degrees": 102, "metal_surface_energy_J_per_m2": 2.5, "ceramic_surface_energy_mean_of_both_faces_J_per_m2": 1.4, "first_layer_above_highest_ceramic_atom_angstrom": 2.13, "first_layer_to_nearest_ceramic_atom": {"Pt–Ba": {"least_angstrom": 4.57, "mean_angstrom": 4.78, "film_atoms": 9, "film_atoms_near_the_least": 5, "near_means_within_angstrom": 0.35}, "Pt–O": {"least_angstrom": 2.11, "mean_angstrom": 2.75, "film_atoms": 9, "film_atoms_near_the_least": 4, "near_means_within_angstrom": 0.35}, "Pt–Sn": {"least_angstrom": 2.63, "mean_angstrom": 3.03, "film_atoms": 9, "film_atoms_near_the_least": 4, "near_means_within_angstrom": 0.35}}, "in_the_top_angstrom_of_a_cell_of_the_bare_face": "2 O and 1 Sn", "area_angstrom2": 67.8, "film_principal_strains": [-0.0109, -0.0109], "angle_as_laid_between_film_shortest_in_plane_bond_and_face_shortest_repeat_degrees": 0.0, "k_mesh": [3, 3, 1], "electron_barrier_with_HSE06_edges_eV": 0.79, "ceramic_HSE06_gap_on_its_mesh_eV": 2.64, "barrier_range_over_the_middle_atoms_eV": 0.45, "barrier_definition": "The bulk's HSE06 conduction edge, lined up on the electrostatic potential at the slab's middle atoms, less the slab's r²SCAN+rVV10 Fermi level. The range is the span of those atoms' line-ups. That span is between single sites of a thin, relaxed slab, and isn't the mean's error. In 173 test designs the innermost atoms alone moved the mean by at most about 0.25 eV.", "bulk_HSE06_and_r2SCAN_edges_seconds_on_16_CPUs": 5, "structure_relaxed_by_PET_MAD": {"cell_angstrom": [[8.237, 0.0, 0.0], [0.0, 8.237, 0.0], [0.0, 0.0, 25.615]], "elements": ["Ba", "Ba", "Ba", "Ba", "O", "O", "O", "O", "Sn", "Sn", "Sn", "Sn", "O", "O", "O", "O", "O", "O", "O", "O", "Ba", "Ba", "Ba", "Ba", "O", "O", "O", "O", "Sn", "Sn", "Sn", "Sn", "O", "O", "O", "O", "O", "O", "O", "O", "Pt", "Pt", "Pt", "Pt", "Pt", "Pt", "Pt", "Pt", "Pt", "Pt", "Pt", "Pt", "Pt", "Pt", "Pt", "Pt", "Pt", "Pt", "Pt", "Pt", "Pt", "Pt", "Pt", "Pt", "Pt", "Pt", "Pt", "Pt", "Pt", "Pt", "Pt", "Pt", "Pt", "Pt", "Pt", "Pt"], "positions_angstrom": [[0.0, 8.236, 5.596], [0.0, 4.118, 5.596], [4.118, 8.236, 5.596], [4.118, 4.118, 5.596], [2.059, 2.06, 5.5], [2.059, 6.178, 5.5], [6.178, 2.06, 5.5], [6.178, 6.178, 5.5], [2.059, 2.059, 7.538], [2.059, 6.177, 7.538], [6.177, 2.059, 7.538], [6.177, 6.177, 7.538], [0.0, 2.059, 7.538], [0.0, 6.177, 7.538], [4.118, 2.059, 7.538], [4.118, 6.177, 7.538], [2.059, 0.0, 7.538], [2.059, 4.118, 7.538], [6.177, 0.0, 7.538], [6.177, 4.118, 7.538], [-0.002, -0.001, 9.554], [-0.002, 4.118, 9.586], [4.117, 0.0, 9.586], [4.118, 4.119, 9.628], [2.206, 2.209, 9.653], [2.205, 6.03, 9.652], [6.031, 2.208, 9.654], [6.029, 6.032, 9.654], [1.98, 1.98, 11.683], [1.979, 6.258, 11.682], [6.258, 1.98, 11.685], [6.257, 6.259, 11.684], [0.001, 2.082, 11.289], [0.0, 6.157, 11.289], [4.118, 1.997, 11.986], [4.118, 6.234, 11.984], [2.077, 0.001, 11.285], [2.005, 4.117, 11.987], [6.156, 0.001, 11.286], [6.235, 4.118, 11.986], [9.617, 6.853, 14.18], [9.595, 4.126, 13.988], [9.616, 9.616, 14.181], [6.853, 6.847, 14.183], [6.88, 4.118, 13.986], [6.853, 9.612, 14.182], [12.353, 6.878, 13.986], [12.355, 4.114, 14.273], [12.354, 9.594, 13.987], [11.022, 8.227, 16.096], [10.975, 5.489, 16.164], [10.974, 2.728, 16.162], [8.234, 8.225, 16.167], [8.238, 5.435, 16.096], [8.234, 2.773, 16.1], [5.448, 8.226, 16.099], [5.499, 5.487, 16.164], [5.496, 2.727, 16.162], [9.611, 6.849, 18.152], [9.611, 4.103, 18.152], [9.611, 9.594, 18.152], [6.866, 6.849, 18.152], [6.866, 4.103, 18.152], [6.866, 9.594, 18.152], [12.357, 6.849, 18.152], [12.357, 4.103, 18.152], [12.357, 9.594, 18.152], [10.984, 8.222, 20.115], [10.984, 5.476, 20.115], [10.984, 2.731, 20.115], [8.238, 8.222, 20.115], [8.238, 5.476, 20.115], [8.238, 2.731, 20.115], [5.493, 8.222, 20.115], [5.493, 5.476, 20.115], [5.493, 2.731, 20.115]]}, "structure_relaxed_by_DFT": {"cell_angstrom": [[8.237, 0.0, 0.0], [0.0, 8.237, 0.0], [0.0, 0.0, 25.615]], "elements": ["Ba", "Ba", "Ba", "Ba", "O", "O", "O", "O", "Sn", "Sn", "Sn", "Sn", "O", "O", "O", "O", "O", "O", "O", "O", "Ba", "Ba", "Ba", "Ba", "O", "O", "O", "O", "Sn", "Sn", "Sn", "Sn", "O", "O", "O", "O", "O", "O", "O", "O", "Pt", "Pt", "Pt", "Pt", "Pt", "Pt", "Pt", "Pt", "Pt", "Pt", "Pt", "Pt", "Pt", "Pt", "Pt", "Pt", "Pt", "Pt", "Pt", "Pt", "Pt", "Pt", "Pt", "Pt", "Pt", "Pt", "Pt", "Pt", "Pt", "Pt", "Pt", "Pt", "Pt", "Pt", "Pt", "Pt"], "positions_angstrom": [[0.0, 8.236, 5.596], [0.0, 4.118, 5.596], [4.118, 8.236, 5.596], [4.118, 4.118, 5.596], [2.059, 2.06, 5.5], [2.059, 6.178, 5.5], [6.178, 2.06, 5.5], [6.178, 6.178, 5.5], [2.059, 2.059, 7.538], [2.059, 6.177, 7.538], [6.177, 2.059, 7.538], [6.177, 6.177, 7.538], [0.0, 2.059, 7.538], [0.0, 6.177, 7.538], [4.118, 2.059, 7.538], [4.118, 6.177, 7.538], [2.059, 0.0, 7.538], [2.059, 4.118, 7.538], [6.177, 0.0, 7.538], [6.177, 4.118, 7.538], [-0.0, -0.002, 9.523], [0.0, 4.116, 9.582], [4.118, -0.001, 9.582], [4.118, 4.118, 9.646], [2.209, 2.207, 9.63], [2.208, 6.027, 9.63], [6.028, 2.207, 9.63], [6.029, 6.027, 9.629], [1.972, 1.969, 11.662], [1.971, 6.262, 11.662], [6.264, 1.97, 11.662], [6.264, 6.262, 11.661], [0.0, 2.069, 11.237], [-0.0, 6.162, 11.236], [4.118, 1.989, 11.945], [4.118, 6.236, 11.935], [2.071, -0.003, 11.236], [1.994, 4.116, 11.94], [6.164, -0.002, 11.236], [6.241, 4.116, 11.939], [9.614, 6.837, 14.161], [9.597, 4.096, 13.95], [9.616, 9.596, 14.156], [6.856, 6.844, 14.159], [6.872, 4.105, 13.95], [6.857, 9.602, 14.157], [12.354, 6.855, 13.948], [12.353, 4.101, 14.226], [12.356, 9.579, 13.952], [11.024, 8.223, 16.06], [10.974, 5.482, 16.097], [10.975, 2.726, 16.098], [8.235, 8.227, 16.118], [8.232, 5.44, 16.066], [8.236, 2.784, 16.053], [5.445, 8.226, 16.059], [5.492, 5.485, 16.097], [5.496, 2.728, 16.098], [9.607, 6.856, 18.06], [9.607, 4.11, 18.06], [9.607, 9.601, 18.06], [6.861, 6.856, 18.06], [6.861, 4.11, 18.06], [6.861, 9.601, 18.06], [12.352, 6.856, 18.06], [12.352, 4.11, 18.06], [12.352, 9.601, 18.06], [10.979, 8.228, 20.023], [10.979, 5.483, 20.023], [10.979, 2.737, 20.023], [8.234, 8.228, 20.023], [8.234, 5.483, 20.023], [8.234, 2.737, 20.023], [5.488, 8.228, 20.023], [5.488, 5.483, 20.023], [5.488, 2.737, 20.023]]}, "notes_on_the_results": {"warnings": ["The ceramic's top, from which the height is taken, is at its highest O, and 0.29 Å above the bare face's. Of the atoms in its outer 1 Å, 4 of 8 O have risen by 0.28 to 0.29 Å and 4 of 8 O have sunk by 0.42 Å. The rest have kept their heights within 0.1 Å."]}, "run_times": ["search of a film's placings with PET-MAD (76 atoms): 47 s on 16 vCPUs (AMD EPYC).", "r²SCAN+rVV10 relaxation of a slab, 5 runs (36 to 76 atoms): 30 to 194 s each on 16 vCPUs (AMD EPYC, Intel Xeon).", "r²SCAN+rVV10 levels of a slab (76 atoms): 45 s on 16 vCPUs (AMD EPYC)."]}